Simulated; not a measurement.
{"formula": "RbHf2Br9", "space_group": "P2/c", "property": "phonon spectrum", "method": {"name": "harmonic phonons by finite displacements in r²SCAN+rVV10", "program": "The DFT code for the forces and phonopy 4.13 for the interpolation, with our own scripts for the force constants and sums", "known_error": "In our tests of r²SCAN on insulators without moments, the highest optical frequency at Γ, without any longitudinal shift, was typically 1.3% from the measured one (91 crystals) and the entropy at 298 K 1.2% (62), with nine in ten within about 6 and 4%, but one soft polar mode was 30% too low."}, "notes": ["The force constants are from frozen waves at 8 distinct wavevectors, on a superlattice that is at least 13 Å across.", "The LO–TO splitting is from Born charges and ε∞ found by perturbation theory with r²SCAN.", "The optical frequencies at Γ are without the shift of the longitudinal modes.", "The sums over the modes are given whether or not the crystal survives to each temperature, and leave out anharmonicity and thermal expansion.", "An instability between the calculated wavevectors could be missed, as could a weak one to a uniform strain.", "The Debye temperature is that of a Debye spectrum with the same mean frequency, and can lie far from the usual one, which rests on the sound waves.", "The dispersion's lines are in the reciprocal axes of the conventional cell, and run from Γ up to the wave that doubles the primitive cell. A point with * is interpolated, which is least sure for the lowest branches, and can make a real mode imaginary. At ζ = 0 the longitudinal modes have their shift for that direction.", "Wavevectors q are in the reciprocal axes of the conventional cell.", "The values leave out spin–orbit coupling.", "The remaining notes are on the crystal's structure and ground state.", "The gap of a halide in r²SCAN+rVV10 is typically 25 to 35% too narrow, by our tests."], "structure": {"cell": {"a": 9.884, "b": 6.639, "c": 12.816, "beta": 112.66}, "sites": [["Rb", "2e", 0, 0.0885, 0.25], ["Hf", "4g", 0.3222, 0.2433, 0.6315], ["Br", "2f", 0.5, 0.4535, 0.25], ["Br", "4g", 0.1034, 0.3977, 0.6552], ["Br", "4g", 0.2001, 0.0884, 0.0548], ["Br", "4g", 0.2904, 0.4007, 0.4469], ["Br", "4g", 0.4124, 0.0873, 0.8464]], "relaxed_in": "r²SCAN+rVV10", "starting_structure": "a calculated one from the Materials Project"}, "values": {"has_imaginary_modes": false, "highest_frequency_cm-1": 251, "optical_frequencies_at_gamma_cm-1": [26, 30, 31, 31, 33, 34, 35, 37, 41, 43, 44, 45, 48, 50, 51, 55, 55, 56, 57, 60, 61, 62, 63, 66, 68, 69, 69, 75, 81, 82, 83, 84, 84, 86, 87, 88, 88, 94, 100, 104, 104, 104, 105, 110, 110, 129, 129, 130, 131, 155, 161, 162, 163, 164, 169, 195, 195, 214, 214, 218, 220, 222, 224, 228, 229, 230, 239, 242, 244], "highest_longitudinal_frequency_at_gamma_cm-1": 251, "frequencies_at_zone_boundary_cm-1": {"q = (0, 0, 1/2)": [16, 16, 21, 21, 28, 28, 32, 32, 38, 38, 40, 40, 43, 43, 45, 45, 48, 48, 55, 55, 56, 56, 62, 62, 63, 63, 65, 65, 70, 70, 79, 79, 84, 84, 84, 84, 85, 85, 89, 89, 100, 100, 104, 104, 105, 105, 110, 110, 129, 129, 131, 131, 160, 160, 163, 163, 169, 169, 195, 195, 214, 214, 220, 220, 222, 222, 230, 230, 238, 238, 247, 247], "q = (1/2, 0, 0)": [18, 21, 21, 24, 24, 27, 30, 33, 34, 37, 38, 41, 43, 44, 44, 48, 52, 52, 54, 55, 56, 58, 60, 61, 63, 64, 67, 68, 69, 71, 74, 80, 82, 84, 85, 85, 86, 86, 88, 89, 96, 100, 103, 104, 105, 105, 110, 110, 129, 129, 130, 131, 157, 160, 162, 163, 163, 178, 195, 195, 216, 216, 217, 220, 220, 227, 228, 229, 238, 239, 242, 250], "q = (1/2, 0, 1/2)": [20, 20, 22, 22, 28, 28, 29, 29, 33, 33, 38, 38, 45, 45, 47, 47, 50, 50, 54, 54, 57, 57, 62, 62, 64, 64, 66, 66, 68, 68, 78, 78, 83, 83, 85, 85, 87, 87, 87, 87, 97, 97, 104, 104, 106, 106, 110, 110, 129, 129, 130, 130, 160, 160, 163, 163, 168, 168, 195, 195, 215, 215, 218, 218, 225, 225, 227, 227, 242, 242, 246, 246], "q = (0, 1/2, 0)": [22, 25, 27, 29, 33, 36, 36, 36, 37, 37, 39, 40, 41, 43, 45, 46, 48, 49, 52, 53, 55, 56, 58, 59, 61, 64, 67, 67, 67, 69, 75, 78, 80, 81, 83, 87, 88, 88, 90, 91, 94, 95, 105, 105, 105, 108, 109, 110, 129, 130, 131, 132, 155, 160, 160, 161, 163, 165, 193, 194, 217, 217, 221, 221, 222, 228, 235, 235, 236, 236, 239, 246], "q = (0, 1/2, 1/2)": [25, 25, 27, 27, 32, 32, 36, 36, 38, 38, 40, 40, 44, 44, 45, 45, 48, 48, 52, 52, 56, 56, 59, 59, 63, 63, 66, 66, 68, 68, 77, 77, 82, 82, 85, 85, 88, 88, 89, 89, 95, 95, 105, 105, 106, 106, 109, 109, 130, 130, 131, 131, 158, 158, 160, 160, 164, 164, 194, 194, 218, 218, 219, 219, 225, 225, 233, 233, 237, 237, 244, 244], "q = (1/2, 1/2, 0)": [26, 28, 30, 30, 31, 34, 35, 35, 36, 36, 39, 41, 41, 44, 46, 46, 46, 48, 49, 51, 56, 57, 57, 59, 60, 62, 65, 68, 68, 71, 78, 79, 82, 83, 83, 83, 87, 88, 88, 91, 94, 97, 105, 106, 106, 108, 108, 109, 129, 130, 131, 131, 157, 160, 161, 163, 163, 165, 193, 194, 216, 217, 219, 221, 222, 232, 233, 234, 236, 238, 241, 242], "q = (1/2, 1/2, 1/2)": [26, 26, 30, 30, 31, 31, 33, 33, 38, 38, 39, 39, 45, 45, 47, 47, 47, 47, 50, 50, 58, 58, 60, 60, 61, 61, 63, 63, 69, 69, 78, 78, 82, 82, 84, 84, 88, 88, 90, 90, 96, 96, 105, 105, 106, 106, 109, 109, 130, 130, 131, 131, 158, 158, 162, 162, 165, 165, 194, 194, 218, 218, 220, 220, 224, 224, 231, 231, 237, 237, 245, 245]}, "dispersion_cm-1": {"(ζ, 0, 0)": {"ζ = 0": [0, 0, 0, 27, 30, 31, 31, 33, 35, 35, 37, 41, 43, 44, 45, 50, 51, 55, 55, 55, 56, 57, 60, 61, 63, 63, 67, 68, 69, 69, 75, 81, 82, 83, 84, 85, 86, 87, 87, 88, 98, 100, 104, 104, 104, 105, 110, 110, 129, 129, 130, 131, 157, 161, 162, 163, 169, 177, 195, 195, 214, 215, 220, 221, 224, 228, 229, 230, 237, 239, 242, 244], "ζ = 1/4*": [11, 11, 21, 26, 28, 30, 30, 32, 34, 35, 37, 40, 42, 44, 45, 50, 51, 51, 54, 56, 57, 58, 59, 60, 63, 64, 65, 69, 69, 71, 78, 79, 82, 84, 85, 85, 86, 87, 87, 88, 98, 99, 104, 104, 105, 105, 110, 110, 129, 129, 130, 131, 157, 161, 162, 163, 165, 178, 195, 195, 215, 216, 219, 220, 223, 227, 229, 230, 237, 239, 242, 247], "ζ = 1/2": [18, 21, 21, 24, 24, 27, 30, 33, 34, 37, 38, 41, 43, 44, 44, 48, 52, 52, 54, 55, 56, 58, 60, 61, 63, 64, 67, 68, 69, 71, 74, 80, 82, 84, 85, 85, 86, 86, 88, 89, 96, 100, 103, 104, 105, 105, 110, 110, 129, 129, 130, 131, 157, 160, 162, 163, 163, 178, 195, 195, 216, 216, 217, 220, 220, 227, 228, 229, 238, 239, 242, 250]}, "(0, ζ, 0)": {"ζ = 0": [0, 0, 0, 26, 30, 31, 31, 34, 34, 35, 37, 41, 44, 45, 45, 48, 50, 51, 55, 55, 56, 57, 60, 61, 62, 63, 66, 68, 69, 69, 75, 81, 82, 83, 84, 85, 86, 87, 88, 89, 94, 100, 104, 104, 105, 106, 110, 111, 129, 129, 130, 131, 155, 161, 163, 163, 164, 169, 195, 195, 214, 214, 218, 220, 224, 228, 229, 230, 239, 241, 242, 247], "ζ = 1/4*": [15, 15, 24, 30, 31, 32, 33, 33, 37, 37, 37, 42, 42, 44, 46, 47, 48, 50, 53, 55, 55, 56, 58, 60, 62, 64, 65, 66, 68, 69, 75, 80, 81, 83, 84, 86, 87, 88, 89, 89, 94, 98, 104, 104, 106, 107, 110, 110, 129, 130, 130, 131, 155, 161, 162, 163, 165, 165, 194, 195, 215, 217, 218, 221, 223, 228, 232, 232, 238, 240, 240, 247], "ζ = 1/2": [22, 25, 27, 29, 33, 36, 36, 36, 37, 37, 39, 40, 41, 43, 45, 46, 48, 49, 52, 53, 55, 56, 58, 59, 61, 64, 67, 67, 67, 69, 75, 78, 80, 81, 83, 87, 88, 88, 90, 91, 94, 95, 105, 105, 105, 108, 109, 110, 129, 130, 131, 132, 155, 160, 160, 161, 163, 165, 193, 194, 217, 217, 221, 221, 222, 228, 235, 235, 236, 236, 239, 246]}, "(0, 0, ζ)": {"ζ = 0": [0, 0, 0, 26, 30, 31, 31, 33, 34, 35, 37, 41, 43, 45, 47, 50, 51, 51, 55, 55, 56, 57, 60, 61, 63, 63, 66, 68, 69, 69, 75, 81, 82, 83, 84, 85, 86, 87, 87, 88, 97, 100, 104, 104, 104, 106, 110, 110, 129, 129, 130, 131, 159, 161, 162, 163, 169, 171, 195, 195, 214, 215, 218, 220, 221, 224, 228, 229, 239, 242, 244, 249], "ζ = 1/4*": [8, 11, 16, 23, 28, 31, 31, 32, 36, 38, 38, 41, 43, 43, 47, 47, 48, 49, 55, 55, 56, 59, 59, 62, 62, 63, 65, 67, 69, 70, 77, 81, 82, 84, 84, 84, 86, 86, 88, 89, 98, 100, 104, 104, 104, 106, 110, 111, 129, 129, 130, 131, 160, 161, 162, 163, 169, 171, 195, 195, 214, 215, 218, 221, 221, 223, 229, 230, 239, 239, 246, 248], "ζ = 1/2": [16, 16, 21, 21, 28, 28, 32, 32, 38, 38, 40, 40, 43, 43, 45, 45, 48, 48, 55, 55, 56, 56, 62, 62, 63, 63, 65, 65, 70, 70, 79, 79, 84, 84, 84, 84, 85, 85, 89, 89, 100, 100, 104, 104, 105, 105, 110, 110, 129, 129, 131, 131, 160, 160, 163, 163, 169, 169, 195, 195, 214, 214, 220, 220, 222, 222, 230, 230, 238, 238, 247, 247]}}, "density_of_states": {"bin_width_cm-1": 20, "percent_of_modes": [1, 15, 16, 12, 14, 8, 6, 2, 7, 3, 4, 9, 3]}, "mean_frequency_cm-1": 107, "mean_frequency_by_element_cm-1": {"Rb": 45, "Hf": 121, "Br": 111}, "debye_temperature_of_the_mean_frequency_K": 205, "widest_gap_cm-1": 23, "branch_groups": [{"branches": 48, "range_cm-1": [0, 111], "kinetic_energy_percent": {"Br": 72, "Hf": 16, "Rb": 12}}, {"branches": 4, "range_cm-1": [128, 132], "kinetic_energy_percent": {"Br": 99}}, {"branches": 6, "range_cm-1": [155, 180], "kinetic_energy_percent": {"Br": 87, "Hf": 13}}, {"branches": 2, "range_cm-1": [193, 195], "kinetic_energy_percent": {"Br": 91}}, {"branches": 12, "range_cm-1": [214, 251], "kinetic_energy_percent": {"Br": 70, "Hf": 30}}], "zero_point_energy_meV_per_atom": 19.9, "vibrational_free_energy_meV_per_atom": {"50 K": 18, "100 K": 9, "200 K": -23, "298 K": -67, "600 K": -245, "1000 K": -542}, "vibrational_entropy_J_per_K_mol_atoms": {"50 K": 11.0, "100 K": 22.7, "200 K": 37.9, "298 K": 47.4, "600 K": 64.6, "1000 K": 77.3}, "isochoric_heat_capacity_J_per_K_mol_atoms": {"50 K": 13.7, "100 K": 19.9, "200 K": 23.4, "298 K": 24.2, "600 K": 24.8, "1000 K": 24.9}, "isochoric_specific_heat_at_298_K_J_per_g_K": 0.25, "mean_on_site_force_constant_N_per_m": {"Rb": 11, "Hf": 222, "Br": 78}, "rms_displacement_along_one_axis_at_298_K_Å": {"Rb": 0.233, "Hf": 0.135, "Br": 0.167}, "rms_displacement_along_one_axis_at_0_K_Å": {"Rb": 0.069, "Hf": 0.038, "Br": 0.054}, "rms_displacement_by_axis_at_298_K_Å": {"Rb": {"a": 0.233, "b": 0.239, "c": 0.227}, "Hf": {"a": 0.132, "b": 0.144, "c": 0.135}, "Br": {"a": 0.165, "b": 0.171, "c": 0.169}}}, "ground_state": {"method": "r²SCAN+rVV10", "program": "dft", "energy_above_hull_meV_per_atom": 3, "magnetic_order": "none"}, "notes_on_the_results": {"notes": ["The zone's boundary is listed only where a wave doubles the cell. The softest mode there has 61% of its kinetic energy on Br, 28% on Hf and 11% on Rb, and moves the atoms mostly along b. Rb moves furthest."]}, "run_times": {"this_property": ["r²SCAN+rVV10 single point, 166 runs: from 15 s (24 atoms, 32 k-points) to 55 s (48 atoms, 16 k-points) on 16 vCPUs (AMD EPYC), summing to 93 min.", "r²SCAN DFPT permittivity and Born charges with their ground state (24 atoms, 12 k-points, further k-points of its own for the field's response): 36 s on 16 vCPUs (AMD EPYC).", "phonopy, phonon spectrum and thermal properties from given force constants (24 atoms): 5 s on 4 vCPUs (AMD EPYC).", "phonopy, phonon density of states from given force constants (24 atoms): 3 s on 4 vCPUs (AMD EPYC).", "phonopy, phonon dispersion from given force constants (24 atoms): 2 s on 4 vCPUs (AMD EPYC).", "Together these used 25 vCPU-hours."]}}